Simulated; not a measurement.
{"formula": "CsGdMo2O8", "space_group": "P2/c", "property": "electric field gradients and quadrupole couplings", "method": {"name": "r²SCAN", "program": "dft", "known_error": "In our tests on 74 crystals, none a known magnet or with a U, 83 quadrupole couplings lay typically 10% from the measured ones, but small ones can be far off, and in four salts with nearly degenerate d orbitals Fe's Mössbauer splittings were mostly 1.6 to 3 times too large."}, "notes": ["The gradients are for atoms at rest. Vzz is the tensor's principal value of largest size. A coupling is the size of eQVzz/h, for the isotope's tabulated quadrupole moment Q (Stone, IAEA, INDC(NDS)-0833, 2021). A site's number counts its element's sites in the structure's order.", "Spin–orbit coupling is left out, which can move the gradients at and beside Gd. In our tests it moved some heavy elements' by next to nothing, and Bi's in Bi₂Se₃ by over half.", "The gradient at Gd is less sure than the known error says: in our tests on three metals, Gd's was 0.4 to 1.6 times the measured one.", "The gradients are those of the magnetic state, whose order, uneven filling of the orbitals or slight distortion can give a site a gradient or an asymmetry that the structure's symmetry forbids. Where it makes a site's atoms differ, the largest is given. An NQR line leaves out the hyperfine field of that order, which would split it.", "The remaining notes are on the crystal's structure and ground state.", "In a wide-gap oxide of Ti, V, Nb, Ta, Mo or W, the gap in r²SCAN is typically 0 to 15% below the measured edge of absorption, by our tests.", "r²SCAN can choose the wrong magnetic order, or give one to a crystal that really has none."], "caution": "Some of these results are doubtful; see the notes after them.", "structure": {"cell": {"a": 9.663, "b": 5.067, "c": 8.094, "beta": 92.84}, "sites": [["Cs", "2e", 0, 0.0563, 0.25], ["Gd", "2f", 0.5, 0.9986, 0.25], ["Mo", "4g", 0.3044, 0.4792, 0.4881], ["O", "4g", 0.1409, 0.3851, 0.9762], ["O", "4g", 0.3134, 0.2656, 0.6625], ["O", "4g", 0.3138, 0.2624, 0.3162], ["O", "4g", 0.4324, 0.2528, 0.9961]], "relaxed_in": "r²SCAN", "starting_structure": "a calculated one from the Materials Project"}, "values": {"sites": {"Cs": {"Vzz_1e21_V_per_m2": 6.89, "asymmetry": 0.47, "isotope": "133Cs", "quadrupole_coupling_size_MHz": 0.571, "highest_NQR_line_MHz": 0.12}, "Gd": {"Vzz_1e21_V_per_m2": -12.8, "asymmetry": 0.06, "isotope": "155Gd", "quadrupole_coupling_size_MHz": 394, "highest_NQR_line_MHz": 197}, "Mo": {"Vzz_1e21_V_per_m2": -7.75, "asymmetry": 0.39, "isotope": "95Mo", "quadrupole_coupling_size_MHz": 4.12, "highest_NQR_line_MHz": 1.2}, "O1": {"Vzz_1e21_V_per_m2": 0.75, "asymmetry": 0.59, "Vzz_axis": "at 22° to its shortest bond (to Mo)", "isotope": "17O", "quadrupole_coupling_size_MHz": 0.464, "highest_NQR_line_MHz": 0.131}, "O2": {"Vzz_1e21_V_per_m2": 2.81, "asymmetry": 0.82, "Vzz_axis": "at 12° to its shortest bond (to Mo)", "isotope": "17O", "quadrupole_coupling_size_MHz": 1.74, "highest_NQR_line_MHz": 0.473}, "O3": {"Vzz_1e21_V_per_m2": 2.88, "asymmetry": 0.8, "Vzz_axis": "towards a neighbouring Mo", "isotope": "17O", "quadrupole_coupling_size_MHz": 1.78, "highest_NQR_line_MHz": 0.487}, "O4": {"Vzz_1e21_V_per_m2": 3.05, "asymmetry": 0.89, "Vzz_axis": "towards a neighbouring Mo", "isotope": "17O", "quadrupole_coupling_size_MHz": 1.89, "highest_NQR_line_MHz": 0.509}}}, "ground_state": {"method": "r²SCAN", "program": "dft", "energy_above_hull_meV_per_atom": 0, "magnetic_order": "antiferromagnetic", "kind_of_order_is_decided_in_this_method": false}, "notes_on_the_results": {"notes": ["By Löwdin's projections, O2's p orbital along the axis of Vzz holds 1.53 electrons, and the two across it 1.65 each on average; O3's p orbital along the axis of Vzz holds 1.53 electrons, and the two across it 1.64 each on average; O4's p orbital along the axis of Vzz holds 1.56 electrons, and the two across it 1.68 each on average. These counts move charge from anions to cations, so they compare only between sites with like neighbours, and to about 0.03 electron. In our tests an imbalance of under 0.2 electron followed the gradient poorly.", "Where the asymmetry is near 1, Vzz's sign and axis say little.", "The remaining notes are on the crystal's structure and ground state.", "Learned potentials relaxed some other structures of this formula and put them higher, and DFT didn't calculate them, so one may still be lower.", "The magnetic order is undecided, since the lowest states are too close to rank with confidence."]}, "run_times": {"this_property": ["r²SCAN single point with electric field gradients (24 atoms, 96 k-points, spin-polarised): 95 s on 16 vCPUs (AMD EPYC).", "r²SCAN single point (24 atoms, 96 k-points, spin-polarised): 2.0 min on 16 vCPUs (AMD EPYC).", "Together these used 57 vCPU-minutes."]}}